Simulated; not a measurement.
{"formula": "SrAg2InAl", "space_group": "Imm2", "property": "electric field gradients and quadrupole couplings", "method": {"name": "r²SCAN", "program": "dft", "known_error": "In our tests on 74 crystals, 83 quadrupole couplings of various elements lay typically 10% from the measured ones, and within 25% four times in five, though small ones can be far off."}, "notes": ["The gradients are for atoms at rest. Vzz is the tensor's principal value of largest size. A coupling is the size of eQVzz/h, for the isotope's tabulated quadrupole moment Q (Stone, IAEA, INDC(NDS)-0833, 2021). A site's number counts its element's sites in the structure's order.", "Spin–orbit coupling is left out, which can move the gradients at and beside In. In our tests it moved some heavy elements' by next to nothing, and Bi's in Bi₂Se₃ by over half."], "caution": "Some of these results are doubtful; see the notes after them.", "structure": {"cell": {"a": 4.6, "b": 4.634, "c": 11.227}, "sites": [["Sr", "2a", 0, 0, 0], ["Ag", "2a", 0, 0, 0.3937], ["Ag", "2b", 0, 0.5, 0.7358], ["In", "2b", 0, 0.5, 0.2543], ["Al", "2a", 0, 0, 0.6211]], "relaxed_in": "r²SCAN", "starting_structure": "a calculated one from the Alexandria database"}, "values": {"sites": {"Sr": {"Vzz_1e21_V_per_m2": -2.4, "asymmetry": 0.26, "isotope": "87Sr", "quadrupole_coupling_size_MHz": 17.7, "highest_NQR_line_MHz": 2.93}, "Ag1": {"Vzz_1e21_V_per_m2": 7.8, "asymmetry": 0.17}, "Ag2": {"Vzz_1e21_V_per_m2": 5.51, "asymmetry": 0.74}, "In": {"Vzz_1e21_V_per_m2": 6.07, "asymmetry": 0.21, "isotope": "115In", "quadrupole_coupling_size_MHz": 113, "highest_NQR_line_MHz": 18.8}, "Al": {"Vzz_1e21_V_per_m2": 0.2, "asymmetry": 0.68, "Vzz_axis": "along b", "isotope": "27Al", "quadrupole_coupling_size_MHz": 0.704, "highest_NQR_line_MHz": 0.196}}}, "ground_state": {"method": "r²SCAN", "program": "dft", "energy_above_hull_meV_per_atom": 72, "magnetic_order": "none"}, "notes_on_the_results": {"notes": ["At Al, a coarser mesh of k-points changes the gradient by 6%.", "By Löwdin's projections, Al's p orbital along the axis of Vzz holds 0.85 electrons, and the two across it 0.81 each on average. These counts move charge from anions to cations, so they compare only between sites with like neighbours, and to about 0.03 electron. In our tests an imbalance of under 0.2 electron followed the gradient poorly.", "At Sr, Ag1, Ag2 and In, a coarser mesh of k-points may change the gradient by up to a quarter, or by 0.04 × 10²¹ V/m² where it is small."]}, "run_times": {"this_property": ["r²SCAN single point with electric field gradients (5 atoms, 3,600 k-points): 28 s on 16 vCPUs (AMD EPYC).", "r²SCAN single point with electric field gradients (5 atoms, 1,600 k-points): 39 s on 4 vCPUs (AMD EPYC).", "r²SCAN single point (5 atoms, 864 k-points): 31 s on 4 vCPUs (AMD EPYC).", "Together these used 12 vCPU-minutes."]}}